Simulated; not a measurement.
{"formula": "Na2PaMoO6", "space_group": "C2/m", "property": "magnetic ordering temperature, exchange couplings and magnons", "method": {"name": "r²SCAN fit to collinear orders' energies, with a classical Monte Carlo", "program": "The DFT code and UppASD 6.0.2", "known_error": "On insulators in our tests, it came within a quarter of the measured ordering temperature for 8 of 17, and was mostly too high."}, "notes": ["The couplings are from the energies of collinear orders, with the relaxed crystal held. 18 runs were made, in cells of up to 40 atoms. The k-meshes have 36 to 75 points.", "The Curie–Weiss temperature is much rougher than an ordering temperature, and can have the wrong sign where couplings compete.", "A coupling's neighbours are the number of such pairs that an atom of its first site has, on average.", "With the same couplings, quantum spins S would have mean-field and Curie–Weiss temperatures (S + 1)/S times as large as these classical ones.", "The values leave out spin–orbit coupling.", "The remaining notes are on the crystal's structure and ground state.", "Few compounds of Pa have been made, so a missing competing phase is likelier than usual.", "r²SCAN can choose the wrong magnetic order, or give one to a crystal that really has none."], "caution": "Some of these results are doubtful; see the notes after them.", "structure": {"cell": {"a": 9.78, "b": 5.793, "c": 5.642, "beta": 125.21}, "sites": [["Na", "4i", 0.2521, 0, 0.7767], ["Pa", "2a", 0, 0, 0], ["Mo", "2d", 0, 0.5, 0.5], ["O", "4i", 0.2742, 0, 0.3772], ["O", "8j", 0.055, 0.257, 0.7965]], "relaxed_in": "r²SCAN", "starting_structure": "a calculated one from the Alexandria database"}, "values": {"neel_temperature_K": 24, "mean_field_temperature_K": 54, "curie_weiss_temperature_K": -11, "model_keeps_the_order": true, "magnon_bandwidth_meV": 35, "fastest_magnon_speed_km_per_s": 17, "mean_spins_with_what_they_induce_μB": {"Mo": 1.0}, "chief_couplings": [{"pair": "Mo–Mo", "distance_Å": 5.64, "neighbours": 2, "spins": "opposed", "J_meV": -4.36}, {"pair": "Mo–Mo", "distance_Å": 5.68, "neighbours": 4, "spins": "half opposed", "J_meV": 0.9}, {"pair": "Mo–Mo", "distance_Å": 5.68, "neighbours": 4, "spins": "half opposed", "J_meV": 0.87}, {"pair": "Mo–Mo", "distance_Å": 5.79, "neighbours": 2, "spins": "opposed", "J_meV": -1.64}, {"pair": "Mo–Mo", "distance_Å": 8.09, "neighbours": 4, "spins": "parallel", "J_meV": 0.52}]}, "ground_state": {"method": "r²SCAN", "program": "dft", "energy_above_hull_meV_per_atom": 116, "magnetic_order": "antiferromagnetic"}, "notes_on_the_results": {"notes": ["They are fitted to E = −Σ J e·e over pairs of unit vectors, so a positive J favours parallel spins. There are 6 couplings, out to 8.1 Å, which take in those of longer bonds. Of the couplings, 1 is too small to tell from none, and taken as none. The fit misses the energies by 0.14 meV per spin, where those energies span 16 meV per spin.", "All of one atom's couplings add up to: Mo +14.1 meV. In such a sum each counts as positive where it favours this order. In the model, parallel spins lie 8.5 meV per spin above this order, with the structure held.", "In the model this order is stable against every small turn, so no spiral, canting or other order lies lower.", "In one direction its order has next to no stiffness, since its layers or chains are hardly coupled or since couplings cancel, and a lone layer or chain of such spins never quite orders. So the Monte Carlo's figure is only an estimate: the temperature at which the order spreads across the finite sample that was simulated, or across one of its layers. Whether and where the real crystal orders would depend on its anisotropy and on quantum fluctuations, which are left out.", "The magnons are from linear spin-wave theory without anisotropy. The long waves' speed in the slowest direction couldn't be settled.", "The remaining notes are on the crystal's structure and ground state.", "Without a U, the gap in r²SCAN of a compound with moments on an open d shell can be several times too narrow."]}, "run_times": {"this_property": ["r²SCAN single point, 18 runs (spin-polarised): from 9 s (20 atoms, 72 k-points) to 48 s (40 atoms, 36 k-points) on 16 vCPUs, summing to 7.1 min.", "UppASD, classical Heisenberg Monte Carlo temperature scan with the model's ground state and spin waves (2 spins and 16 couplings per cell, supercells of some thousands of spins): 26 s on 16 vCPUs (AMD EPYC).", "Together these used 2.0 vCPU-hours."]}}